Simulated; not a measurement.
{"formula": "Na6AtBr5", "space_group": "C2/m", "property": "refractive index and optical absorption", "method": {"name": "r²SCAN with spin–orbit coupling, by independent particles, with the shift that would give HSE06's gap without the coupling, and without excitons, local fields or phonons", "program": "dft", "known_error": "In our tests it missed 15 measured gaps of compounds of Tl, Pb or Bi by 0.4 eV on average, mostly too low, and eight refractive indices were 4% too high."}, "notes": ["Each transition is smeared by 0.1 eV, which limits how well an onset is placed.", "The onsets rest on HSE06's gap, which is too narrow in such halides, and leave out excitons, which lower a real edge and so take back part of that error. In our tests on five, that gap lay from 1.5 eV under the measured edge of absorption to 0.3 above it.", "The remaining notes are on the crystal's structure and ground state.", "Nearly all the compounds of At from which the hull is built are copies of like elements' compounds, so a missing competing phase is likelier than usual.", "Spin–orbit coupling, left out unless a result names it, is strong in At. In our r²SCAN tests it raised four astatides' formation energies by 0.2 eV per At atom, lowered KAtF₄'s by as much, and narrowed the astatides' gaps by up to 0.9 eV.", "The gap in r²SCAN+rVV10 is typically 20 to 30% too narrow, by our tests.", "With spin–orbit coupling a gap in r²SCAN+rVV10 is usually too narrow, so it needn't be nearer the real one than the gap without."], "structure": {"cell": {"a": 7.388, "b": 12.788, "c": 7.378, "beta": 109.54}, "sites": [["Na", "4i", 0.2645, 0, 0.7408], ["Na", "8j", 0.2382, 0.3241, 0.7429], ["At", "2a", 0, 0, 0], ["Br", "2d", 0, 0.5, 0.5], ["Br", "4g", 0, 0.3335, 0], ["Br", "4h", 0, 0.165, 0.5]], "relaxed_in": "r²SCAN+rVV10", "starting_structure": "a guess, made by putting other elements into another crystal's structure, with its cell estimated from like compounds, by learned potentials and a fit to DFT's volumes"}, "values": {"refractive_index_at_long_wavelengths": 1.75, "electronic_permittivity": 3.07, "refractive_index_at_589_nm": 1.79, "birefringence_at_long_wavelengths": 0.0, "birefringence_at_589_nm": 0.0, "abbe_number": 28, "onset_of_direct_absorption_at_1_per_μm_eV": 4.05, "onset_above_band_gap_eV": 0.09, "onset_of_direct_absorption_at_10_per_μm_eV": 5.7, "direct_absorption_at_589_nm_per_μm": 0, "efficiency_of_an_ideal_solar_cell_0.5_μm_thick_by_direct_absorption_percent": 0.0}, "ground_state": {"method": "r²SCAN+rVV10", "program": "dft", "energy_above_hull_meV_per_atom": 16, "magnetic_order": "none"}, "notes_on_the_results": {"notes": ["Every transition is moved up by 0.32 eV, which without the coupling would make the least direct gap 4.55 eV, as in HSE06. The coupling narrows r²SCAN's least direct gap by 0.59 eV, to 3.64 eV, which the shift makes 3.96 eV. It narrows r²SCAN's band gap by 0.58 eV, and the same change turns the 4.54 eV in HSE06 into 3.96 eV.", "The polarisations' onsets lie close together: their spread, from where one reaches 1 per μm to where all do, is 0.06 eV.", "Up to 11 eV, the mean ε₂, smoothed by 0.1 eV, has peaks of 5.2 at 8.4 eV and 4.4 at 10.1 eV.", "Without the coupling, by the same functional and shift, absorption would reach 1 per μm at 4.63 eV, which is 0.09 eV above its band gap of 4.54 eV; the spread between polarisations would be 0.10 eV; the index at 589 nm would be 1.78; the Abbe number would be 30.2; a film's efficiency would be 0.0%."]}, "run_times": {"this_property": ["r²SCAN single point, 2 runs (12 atoms): 12 s (3×3×3 k-mesh) and 35 s (5×5×5 k-mesh) on 4 vCPUs (Intel Xeon).", "r²SCAN single point with band energies (12 atoms, 3×3×3 k-mesh, bands at 77 k-points): 9 s on 16 vCPUs (Intel Xeon).", "r²SCAN single point with band energies (12 atoms, 3×3×3 k-mesh, bands at 10 k-points): 18 s on 4 vCPUs (Intel Xeon).", "HSE06 single point with band energies (12 atoms, 3×3×3 k-mesh, bands at 5 k-points): 13 s on 16 vCPUs (AMD EPYC).", "r²SCAN+SOC single point with band energies (12 atoms, 3×3×3 k-mesh, with a search for the band edges over many further k-points): 4.0 min on 16 vCPUs (Intel Xeon).", "r²SCAN+SOC single point with independent-particle optics (12 atoms, 36 k-points, 972-point k-mesh for the optics, 118 empty bands): 43 min on 16 vCPUs (Intel Xeon).", "r²SCAN single point with independent-particle optics (12 atoms, 36 k-points, 972-point k-mesh for the optics, 59 empty bands): 72 s on 16 vCPUs (AMD EPYC).", "r²SCAN single point with independent-particle optics (12 atoms, 60 k-points, 59 empty bands, k·p interpolation between the k-points): 17 min on 4 vCPUs (Intel Xeon).", "Together these used 14 vCPU-hours."]}}